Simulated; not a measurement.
{"formula": "Ba2BiTaS6", "space_group": "C2/m", "property": "relaxed structure and formation energy", "method": {"name": "r²SCAN+rVV10", "program": "dft"}, "notes": ["A learned potential took the relaxation's first steps, and DFT finished it. No distortion of lower symmetry was looked for, except any that an order of spins or orbitals brings, so the crystal may be unstable against one.", "The values with spin–orbit coupling rest on a further run, with no atom moved. All the others leave it out. In our tests on four compounds of Pb, formation energies lay 0.12 eV per atom below measured enthalpies on average without the coupling, and 0.03 below with it.", "The hull is built from a list of measured and predicted phases of these elements, in the same method. Most of those were relaxed by a learned potential and then loosely by DFT, which in a few left the potential's cell as it was.", "In our tests the cohesive energies of 22 transition metals missed by 0.4 eV per atom on average, and a compound carries its elements' errors in proportion.", "Without spin–orbit coupling, which lowers free atoms of Tl, Pb, Bi and Po, the cohesive energy is too high.", "A label such as S1 counts that element's sites, in the structure's order.", "Through its 9 S, Ba shares faces with 1 Ba, 1 Bi and 2 Ta, edges with 4 Ba, 3 Bi and 1 Ta, and corners with 6 Ba and 1 Ta. Through its 6 S, Bi shares faces with 2 Ba, edges with 6 Ba, and corners with 6 Ta. Through its 6 S, Ta shares faces with 4 Ba, edges with 2 Ba, and corners with 2 Ba and 6 Bi.", "Our list of phases has no other structure of this formula, so none was compared.", "Without spin–orbit coupling, the gap in r²SCAN+rVV10 of a compound of Pb, Bi or Po can be far wider than the real one, as it is in PbTe and Bi₂Te₃.", "With spin–orbit coupling a gap in r²SCAN+rVV10 is usually too narrow, so it needn't be nearer the real one than the gap without."], "values": {"formation_energy_eV_per_atom": -1.49, "energy_above_hull_meV_per_atom": 82, "cohesive_energy_eV_per_atom": 4.87, "band_gap_eV": 1.15, "gap_is_direct": false, "least_direct_gap_eV": 1.32, "density_g_per_cm3": 5.5, "volume_Å3_per_atom": 25.89, "magnetic_order": "none", "formation_energy_with_spin_orbit_eV_per_atom": -1.453, "band_gap_with_spin_orbit_eV": 0.85, "least_direct_gap_with_spin_orbit_eV": 1.05, "dimensions_of_bonding": 3, "is_polar": false, "nearest_neighbours_Å": {"Ta–S": 2.44, "Bi–S": 2.74, "Ba–S": 3.11}, "neighbours": {"Ba": "9 S at 3.11 to 3.88 Å [2 more S at 4.08 Å]", "Bi": "6 S at 2.74 Å [BiS₆ octahedron, angles 84 to 96°]", "Ta": "6 S at 2.44 Å [TaS₆ octahedron]", "S1": "1 Ta at 2.44 Å, 1 Bi at 2.74 Å (Ta–S–Bi 152°) and 3 Ba (1 at 3.11 and 2 at 3.60 Å)", "S2": "1 Ta at 2.44 Å, 1 Bi at 2.74 Å (Ta–S–Bi 158°) and 3 Ba (1 at 3.18, 1 at 3.22 and 1 at 3.88 Å)"}, "lowest_mixture_of_other_formulas": [{"formula": "Ba3Ta2S8", "space_group": "P2/m", "share_of_atoms": 0.65, "formation_energy_eV_per_atom": -1.834, "structure_is_from": "the Materials Project"}, {"formula": "BaBi2S4", "space_group": "P-6", "share_of_atoms": 0.35, "formation_energy_eV_per_atom": -1.084, "structure_is_from": "the Materials Project"}], "energy_above_that_mixture_meV_per_atom": 82}, "structure": {"cell": {"a": 12.243, "b": 7.054, "c": 7.321, "beta": 125.02}, "sites": [["Ba", "4i", 0.2472, 0, 0.7376], ["Bi", "2a", 0, 0, 0], ["Ta", "2d", 0, 0.5, 0.5], ["S", "4i", 0.2672, 0, 0.1805], ["S", "8j", 0.0498, 0.2592, 0.3184]], "relaxed_in": "r²SCAN+rVV10", "before_relaxation": {"source": "a calculated one from the Open Quantum Materials Database", "space_group": "C2/m", "cell": {"a": 12.345, "b": 7.133, "c": 7.365, "beta": 124.89}, "sites": [["Ba", "4i", 0.2482, 0, 0.7359], ["Bi", "2a", 0, 0, 0], ["Ta", "2d", 0, 0.5, 0.5], ["S", "4i", 0.2682, 0, 0.1795], ["S", "8j", 0.0511, 0.2596, 0.3206]]}}, "notes_on_the_results": {"notes": ["The formation energy is relative to bcc Ba, rhombohedral Bi, bcc Ta and orthorhombic S₈.", "No moments survive from a start with parallel spins.", "The band gap is indirect, from a point near k = (0.36, 0.29, −0.09) to the zone-boundary point k = (0, 0, 0.5). The least direct gap lies at the zone-boundary point k = (0, 0, 0.5). Here k is in the reciprocal axes of the conventional cell."], "on_the_method": {"known_error": "On compounds with a large volume per atom in our tests, it missed measured formation enthalpies by 0.06 eV per atom and volumes by 1.7% on average. Its competing phases and elements may have used any of our builds. Put on one zero, their energies agreed within 0.13 meV per atom in nine of ten, but about one magnetic run in fifty ended in another state."}}, "run_times": {"relaxation_and_ground_state": ["The learned potential PET-MAD, first guess at the structure, which DFT may not use (10 atoms): 12 s on 4 vCPUs (AMD EPYC).", "r²SCAN+rVV10 single point, 3 runs (10 atoms): from 8 s (3×3×3 k-mesh) to 22 s (144 k-points) on 4 vCPUs (AMD EPYC), summing to 50 s.", "r²SCAN+rVV10 relaxation (10 atoms, 45 k-points, 5 steps): 9 s on 16 vCPUs (AMD EPYC).", "r²SCAN+rVV10 single point with band energies, 2 runs (10 atoms, 48 k-points): 8 s (bands at 77 k-points) and 9 s (bands at 79 k-points) on 16 vCPUs (AMD EPYC).", "r²SCAN+rVV10 single point with band energies, 2 runs (10 atoms, 48 k-points): 14 s (bands at 15 k-points) and 16 s (bands at 30 k-points) on 4 vCPUs (AMD EPYC).", "r²SCAN+rVV10+SOC single point with band energies, 2 runs (10 atoms, 3×3×3 k-mesh): 8 s (bands at 9 k-points) and 10 s (with a search for the band edges over many further k-points) on 16 vCPUs (AMD EPYC).", "Together these used 18 vCPU-minutes."]}}